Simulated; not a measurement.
{"formula": "MgSnTeO6", "space_group": "P-31c", "property": "effective masses", "method": {"name": "r²SCAN without spin–orbit coupling or phonons, as the bare bands' conductivity masses, averaged over each edge's carriers at 300 K", "program": "The DFT code and BoltzTraP2 26.3.1", "known_error": "We have no test on bands as narrow as its holes', whose masses depend strongly on the functional, and whose real carriers often hop as small polarons, while in our tests the electrons' masses of 12 semiconductors were 8% off HSE06's."}, "notes": ["A carrier's mass is the harmonic mean over directions.", "The distance to the next band is the least at one k-point, among the states within 0.1 eV of the edge.", "The remaining notes are on the crystal's structure and ground state.", "The gap of an oxide of Zn, Cd, In or tetravalent Sn in r²SCAN is often half the real one."], "structure": {"cell": {"a": 5.089, "c": 8.858}, "sites": [["Mg", "2c", "1/3", "2/3", 0.25], ["Sn", "2b", 0, 0, 0], ["Te", "2d", "2/3", "1/3", 0.25], ["O", "12i", 0.0181, 0.3511, 0.63]], "relaxed_in": "r²SCAN", "starting_structure": "a calculated one from the Alexandria database"}, "values": {"electron_mass_mₑ": 0.3, "electron_masses_by_direction_mₑ": {"in the ab plane": 0.31, "along c": 0.29}, "electron_density_of_states_mass_mₑ": 0.29, "effective_density_of_conduction_states_at_300_K_per_cm3": 4e+18, "conduction_bottom_at": "Γ", "distance_to_the_next_conduction_band_eV": 2.31, "hole_mass_mₑ": 6.7, "hole_masses_by_direction_mₑ": {"in the ab plane": 16, "along c": 3.1}, "hole_density_of_states_mass_mₑ": 16, "effective_density_of_valence_states_at_300_K_per_cm3": 1.7e+21, "valence_top_at": "M", "distance_to_the_next_valence_band_eV": 0.0}, "ground_state": {"method": "r²SCAN", "program": "dft", "energy_above_hull_meV_per_atom": 57, "magnetic_order": "none"}, "notes_on_the_results": {"notes": ["The remaining notes are on the crystal's structure and ground state.", "The crystal lies 57 meV per atom above another structure of this formula, one built by analogy with a form of MnSnTeO₆, in space group P321."]}, "run_times": {"this_property": ["r²SCAN single point with band energies, 2 runs (18 atoms, 48 k-points): 12 s (bands at 40 k-points) and 14 s (bands at 50 k-points) on 4 vCPUs (AMD EPYC).", "r²SCAN single point with band energies, 4 runs (18 atoms, 48 k-points): from 12 s (bands at 256 k-points) to 16 s (bands at 320 k-points) on 16 vCPUs (AMD EPYC), summing to 59 s.", "BoltzTraP2, band interpolation and Boltzmann transport (18 atoms, 6 bands, 562 irreducible k-points): 33 s on 4 vCPUs (AMD EPYC).", "Together these used 20 vCPU-minutes."]}}